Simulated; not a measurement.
{"formula": "GdRhSi", "space_group": "Pnma", "property": "surface energy and work function", "of": {"face": "(0 0 1)", "termination": "Gd, with Si at 0.57 Å beneath it as cut"}, "method": {"name": "r²SCAN on a slab", "program": "dft", "known_error": "In our r²SCAN tests on four faces of Fe and Ni, work functions were 0.25 to 1.0 eV too low, and Fe's mean surface energy matched measurement; other magnets' are untested."}, "notes": ["The slab was started in the crystal's magnetic order, and no other was tried at the face.", "The surface stress is rough: in our test on one face of a metal, it went from 0.8 to 1.9 N/m with the mesh and the thickness.", "The moments are sizes, for each element's outermost atoms, however deep those lie. Each is within a sphere whose radius is about 0.4 of its atom's shortest bond, so a change in that bond at the face changes the value by that alone.", "The cut breaks 19.9 Gd–Rh (2.96 to 3.01 Å), 19.9 Gd–Si (3.00 to 3.34 Å), 6.6 Gd–Gd (3.64 to 3.65 Å) and 6.6 Rh–Si (2.58 to 2.59 Å) bonds per nm², for the two new faces together.", "The slab is bare and stoichiometric. A learned potential (PET-OMat, with Tb for Gd) chose its cut and starting positions, from which r²SCAN relaxed it. A reconstruction may have been missed, and no other thickness was tried.", "The remaining notes are on the crystal's structure and ground state.", "r²SCAN can choose the wrong magnetic order in a metal."], "caution": "The crystal's structure or ground state is in some doubt; see the notes after the results.", "structure": {"cell": {"a": 7.032, "b": 4.288, "c": 7.253}, "sites": [["Gd", "4c", 0.0066, 0.25, 0.1841], ["Rh", "4c", 0.3519, 0.25, 0.9293], ["Si", "4c", 0.1988, 0.25, 0.6048]], "relaxed_in": "r²SCAN", "starting_structure": "a calculated one from the Open Quantum Materials Database", "slab": {"atoms": 48, "thickness_A": 14.5, "surface_cell": {"a": 4.29, "b": 14.06, "gamma": 90.0}}}, "values": {"surface_energy_J_per_m2": 1.61, "work_function_eV": 2.73, "tensile_surface_stress_averaged_over_directions_N_per_m": 2.1, "outer_atoms_move_out_from_slab_middle_A": {"Gd": -0.01}, "moment_within_spheres_of_topmost_atoms_μB": {"Gd": 7.23}, "their_moment_within_spheres_in_the_crystal_μB": {"Gd": 7.1}}, "ground_state": {"method": "r²SCAN", "program": "dft", "energy_above_hull_meV_per_atom": 16, "magnetic_order": "antiferromagnetic", "kind_of_order_is_decided_in_this_method": false}, "notes_on_the_results": {"notes": ["Another cut of this face gives 1.61 J/m².", "The remaining notes are on the crystal's structure and ground state.", "Another structure of this formula, one built by analogy with a form of GdCoSi, in space group P4/nmm, lies 7 meV per atom below the crystal.", "The magnetic order is undecided, since the lowest states are too close to rank with confidence."]}, "run_times": {"this_property": ["The learned potential PET-OMat, first guess at the structure, which DFT may not use (24 atoms): 8 s on 4 vCPUs (Intel Xeon).", "The learned potential PET-OMat, screening and relaxations of candidate slabs, 4 runs: from 14 s (at most 107 atoms) to 4.4 min (at most 96 atoms, 12 faces) on 16 vCPUs (AMD EPYC), summing to 8.6 min.", "r²SCAN relaxation in a fixed cell, 4 runs (48 atoms, spin-polarised, cell with vacuum): from 2.0 min to 4.4 min (both of those: 27 k-points, 6 steps) on 16 vCPUs (AMD EPYC), summing to 13 min.", "r²SCAN single point, 7 runs (spin-polarised): from 2.3 min (24 atoms, 468 k-points) to 5.1 min (48 atoms, 52 k-points, cell with vacuum) on 16 vCPUs (AMD EPYC), summing to 22 min.", "Together these used 12 vCPU-hours.", "These runs were for 4 cuts of its faces together."]}}